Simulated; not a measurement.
{"series": "The ions of MEtCl4, in the gas", "what_changes": "the central atom, M", "about": "These values are gathered from the members' own records, and the series may have further members that aren't given here. A pair of members is compared in the methods that have both. The methods disagree on it if two put it in opposite orders, each by more than any stated margin, and it's otherwise too close to tell if one is within that margin. Signs are counted likewise. A percentage is null where the mean size is within the margin. Agreement between methods doesn't show that they're right.", "quantities": [{"quantity": "the vertical ionisation energy, in eV", "methods_and_checks": ["Single points in PySCF, in a triple-zeta basis with diffuse functions (quadruple zeta for CCSD(T)), on ωB97X-D3(BJ) structures, with a shared spin–orbit shift and, unless the value is vertical, zero-point energy. A member may never have been made. The check that follows covers only the members that are marked as within it. On 24 measured vertical ionisation energies of transition metals' compounds (d⁰ and d¹⁰ halides and oxides, metallocenes and two carbonyls), ωB97M-V is off by a mean of 0.22 eV (2.3%), which passes the limit of 5% that was set beforehand, as do its trends."], "members": [{"member": "NbEtCl4", "ωB97M-V": 10.16, "PBE0-D3(BJ)": 9.88, "r²SCAN-D4": 9.66, "B2GP-PLYP-D3(BJ)": 9.98, "CCSD(T)": 10.11}, {"member": "TaEtCl4", "ωB97M-V": 10.31, "PBE0-D3(BJ)": 10.03, "r²SCAN-D4": 9.82, "B2GP-PLYP-D3(BJ)": 10.19, "CCSD(T)": 10.29}, {"member": "MoEtCl4", "ωB97M-V": 8.93, "PBE0-D3(BJ)": 8.68, "r²SCAN-D4": 8.37, "B2GP-PLYP-D3(BJ)": 8.39, "CCSD(T)": 8.64}], "agreement": {"margin": 0.05, "all methods": {"on_each_member's_sign": {"agree": 3, "disagree": 0}, "on_each_pair's_order": {"agree": 3, "disagree": 0}}, "PBE0-D3(BJ) against ωB97M-V": {"on_each_member's_sign": {"agree": 3, "disagree": 0}, "on_each_pair's_order": {"agree": 3, "disagree": 0}, "mean_difference": -0.27, "mean_absolute_difference_as_percent_of_the_mean_size": 2.8, "mean_absolute_difference_in_changes_between_members_as_percent_of_their_mean_size": 2.2}, "r²SCAN-D4 against ωB97M-V": {"on_each_member's_sign": {"agree": 3, "disagree": 0}, "on_each_pair's_order": {"agree": 3, "disagree": 0}, "mean_difference": -0.517, "mean_absolute_difference_as_percent_of_the_mean_size": 5.3, "mean_absolute_difference_in_changes_between_members_as_percent_of_their_mean_size": 5.1}, "B2GP-PLYP-D3(BJ) against ωB97M-V": {"on_each_member's_sign": {"agree": 3, "disagree": 0}, "on_each_pair's_order": {"agree": 3, "disagree": 0}, "mean_difference": -0.28, "mean_absolute_difference_as_percent_of_the_mean_size": 2.9, "mean_absolute_difference_in_changes_between_members_as_percent_of_their_mean_size": 30.4}, "CCSD(T) against ωB97M-V": {"on_each_member's_sign": {"agree": 3, "disagree": 0}, "on_each_pair's_order": {"agree": 3, "disagree": 0}, "mean_difference": -0.12, "mean_absolute_difference_as_percent_of_the_mean_size": 1.2, "mean_absolute_difference_in_changes_between_members_as_percent_of_their_mean_size": 19.6}}}, {"quantity": "the adiabatic ionisation energy, in eV", "methods_and_checks": ["Single points in PySCF, in a triple-zeta basis with diffuse functions (quadruple zeta for CCSD(T)), on ωB97X-D3(BJ) structures, with a shared spin–orbit shift and, unless the value is vertical, zero-point energy. A member may never have been made. Each ion has the lowest form that any start reached. Other isomers weren't searched for, and may lie lower. The check that follows covers only the members that are marked as within it. On 23 measured adiabatic ionisation energies of transition metals' compounds (small oxides, carbonyls, Cp compounds and three monofluorides), ωB97M-V is off by a mean of 0.22 eV (2.9%), which passes the limit of 5% that was set beforehand, as do its trends."], "members": [{"member": "NbEtCl4", "ωB97M-V": 8.73, "PBE0-D3(BJ)": 8.57, "r²SCAN-D4": 8.43, "B2GP-PLYP-D3(BJ)": 8.61, "CCSD(T)": 8.76}, {"member": "TaEtCl4", "ωB97M-V": 8.72, "PBE0-D3(BJ)": 8.57, "r²SCAN-D4": 8.45, "B2GP-PLYP-D3(BJ)": 8.64, "CCSD(T)": 8.75}, {"member": "MoEtCl4", "note": "MoEtCl4⁺ has 1 stretched or broken Mo–C bond (3.45 Å) and 1 new C–Cl contact at a bonding distance (1.87 Å). So this value isn't comparable with an intact ion's.", "ωB97M-V": 7.71, "PBE0-D3(BJ)": 7.75, "r²SCAN-D4": 7.9, "B2GP-PLYP-D3(BJ)": 7.93, "CCSD(T)": 7.97}], "agreement": {"margin": 0.05, "all methods": {"on_each_member's_sign": {"agree": 3, "disagree": 0}, "on_each_pair's_order": {"agree": 2, "disagree": 0, "too_close_to_tell": 1}}, "PBE0-D3(BJ) against ωB97M-V": {"on_each_member's_sign": {"agree": 3, "disagree": 0}, "on_each_pair's_order": {"agree": 2, "disagree": 0, "too_close_to_tell": 1}, "mean_difference": -0.09, "mean_absolute_difference_as_percent_of_the_mean_size": 1.4, "mean_absolute_difference_in_changes_between_members_as_percent_of_their_mean_size": 19.6}, "r²SCAN-D4 against ωB97M-V": {"on_each_member's_sign": {"agree": 3, "disagree": 0}, "on_each_pair's_order": {"agree": 2, "disagree": 0, "too_close_to_tell": 1}, "mean_difference": -0.127, "mean_absolute_difference_as_percent_of_the_mean_size": 3.0, "mean_absolute_difference_in_changes_between_members_as_percent_of_their_mean_size": 48.0}, "B2GP-PLYP-D3(BJ) against ωB97M-V": {"on_each_member's_sign": {"agree": 3, "disagree": 0}, "on_each_pair's_order": {"agree": 2, "disagree": 0, "too_close_to_tell": 1}, "mean_difference": 0.00667, "mean_absolute_difference_as_percent_of_the_mean_size": 1.7, "mean_absolute_difference_in_changes_between_members_as_percent_of_their_mean_size": 33.3}, "CCSD(T) against ωB97M-V": {"on_each_member's_sign": {"agree": 3, "disagree": 0}, "on_each_pair's_order": {"agree": 2, "disagree": 0, "too_close_to_tell": 1}, "mean_difference": 0.107, "mean_absolute_difference_as_percent_of_the_mean_size": 1.3, "mean_absolute_difference_in_changes_between_members_as_percent_of_their_mean_size": 22.5}}}, {"quantity": "the adiabatic electron affinity, in eV", "methods_and_checks": ["Single points in PySCF, in a triple-zeta basis with diffuse functions (quadruple zeta for CCSD(T)), on ωB97X-D3(BJ) structures, with a shared spin–orbit shift and, unless the value is vertical, zero-point energy. A member may never have been made. Each ion has the lowest form that any start reached. Other isomers weren't searched for, and may lie lower. The check that follows covers only the members that are marked as within it. On 36 measured adiabatic electron affinities of transition metals' compounds (mostly oxides and carbonyls, with only two halides), ωB97M-V is off by a mean of 0.20 eV (9.8%), which passes the limit of 12% that was set beforehand, as do its trends."], "members": [{"member": "NbEtCl4", "ωB97M-V": 2.9, "PBE0-D3(BJ)": 2.66, "r²SCAN-D4": 2.51, "B2GP-PLYP-D3(BJ)": 2.6, "CCSD(T)": 2.73}, {"member": "TaEtCl4", "ωB97M-V": 2.28, "PBE0-D3(BJ)": 2.06, "r²SCAN-D4": 1.94, "B2GP-PLYP-D3(BJ)": 2.04, "CCSD(T)": 2.16}, {"member": "MoEtCl4", "ωB97M-V": 3.79, "PBE0-D3(BJ)": 3.55, "r²SCAN-D4": 3.4, "B2GP-PLYP-D3(BJ)": 3.49, "CCSD(T)": 3.63}], "agreement": {"margin": 0.05, "all methods": {"on_each_member's_sign": {"agree": 3, "disagree": 0}, "on_each_pair's_order": {"agree": 3, "disagree": 0}}, "PBE0-D3(BJ) against ωB97M-V": {"on_each_member's_sign": {"agree": 3, "disagree": 0}, "on_each_pair's_order": {"agree": 3, "disagree": 0}, "mean_difference": -0.233, "mean_absolute_difference_as_percent_of_the_mean_size": 7.8, "mean_absolute_difference_in_changes_between_members_as_percent_of_their_mean_size": 1.3}, "r²SCAN-D4 against ωB97M-V": {"on_each_member's_sign": {"agree": 3, "disagree": 0}, "on_each_pair's_order": {"agree": 3, "disagree": 0}, "mean_difference": -0.373, "mean_absolute_difference_as_percent_of_the_mean_size": 12.5, "mean_absolute_difference_in_changes_between_members_as_percent_of_their_mean_size": 3.3}, "B2GP-PLYP-D3(BJ) against ωB97M-V": {"on_each_member's_sign": {"agree": 3, "disagree": 0}, "on_each_pair's_order": {"agree": 3, "disagree": 0}, "mean_difference": -0.28, "mean_absolute_difference_as_percent_of_the_mean_size": 9.4, "mean_absolute_difference_in_changes_between_members_as_percent_of_their_mean_size": 4.0}, "CCSD(T) against ωB97M-V": {"on_each_member's_sign": {"agree": 3, "disagree": 0}, "on_each_pair's_order": {"agree": 3, "disagree": 0}, "mean_difference": -0.15, "mean_absolute_difference_as_percent_of_the_mean_size": 5.0, "mean_absolute_difference_in_changes_between_members_as_percent_of_their_mean_size": 3.3}}}, {"quantity": "the peak of the total cross section for ionisation by electrons, in Å²", "methods_and_checks": ["The binary-encounter-Bethe (BEB) model, on PySCF's Hartree–Fock orbitals with its threshold moved to DFT's ionisation energy, or on G₀W₀'s levels from ωB97X-D3(BJ). Both have core potentials beyond Ne. On 1 measured peak cross section of a transition metal's compound, BEB on Hartree–Fock's levels is off by 0.30 Å² (2.0%), but that is too few to judge."], "members": [{"member": "NbEtCl4", "BEB on Hartree–Fock's levels": 20.9, "BEB on G₀W₀'s levels": 24.4}, {"member": "TaEtCl4", "BEB on Hartree–Fock's levels": 20.9, "BEB on G₀W₀'s levels": 24.2}, {"member": "MoEtCl4", "BEB on Hartree–Fock's levels": 21.1, "BEB on G₀W₀'s levels": 25.0}], "agreement": {"BEB on G₀W₀'s levels against BEB on Hartree–Fock's levels": {"on_each_member's_sign": {"agree": 3, "disagree": 0}, "on_each_pair's_order": {"agree": 2, "disagree": 0, "too_close_to_tell": 1}, "mean_difference": 3.57, "mean_absolute_difference_as_percent_of_the_mean_size": 17.0, "mean_absolute_difference_in_changes_between_members_as_percent_of_their_mean_size": 300.0}}}, {"quantity": "the mean static electronic polarisability, in Å³", "methods_and_checks": ["ωB97M-V without its VV10 term, in PySCF, with all electrons in x2c-TZVPPall and diffuse functions. The polarisability is the electronic part alone, from the dipole in small static fields. The check that follows covers only the members that are marked as within it. On 16 measured polarisabilities (of hydrides, halides, three metallocenes and OsO4), ωB97M-V is off by a mean of 0.31 Å³ (3.6%), which passes the limit of 6% that was set beforehand, as do its trends."], "members": [{"member": "NbEtCl4", "ωB97M-V": 19.3}, {"member": "TaEtCl4", "ωB97M-V": 18.8}, {"member": "MoEtCl4", "ωB97M-V": 19.6}]}]}